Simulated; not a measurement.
{"formula": "Sr5Fe4WO15", "space_group": "C2/m", "property": "band gap", "method": {"name": "HSE06, without phonons or spin–orbit coupling, but for the values that name the coupling", "program": "dft", "known_error": "In our tests on 44 magnetic insulators of 3d metals, HSE06 missed the measured gap, mostly an edge of absorption, by 0.7 eV on average, and was usually too wide."}, "notes": ["Those differ slightly, which adds to the error of any difference between the runs, and can by itself fail a check.", "Whether the gap is direct is left open, since the calculated cell is nearly 5 copies of a smaller one, whose bands it folds together.", "HSE06 can hold up moments and open a false gap in a compound that is really a metal, as many with one d electron or a mixed valence are.", "That is with the moments along c, and is only an estimate, since a magnet's band edges may be other states in the two methods.", "The remaining notes are on the crystal's structure and ground state.", "r²SCAN+U can choose the wrong magnetic order, or give one to a crystal that really has none."], "caution": "The crystal's structure or ground state is in some doubt; see the notes after the results.", "values": {"band_gap_eV": 0.62, "gap_type": null, "least_direct_gap_eV": null, "band_gap_with_spin_orbit_eV": 0.6, "sizes_of_the_largest_moments_within_atomic_spheres_μB": {"Fe": 3.92}}, "structure": {"cell": {"a": 16.584, "b": 5.522, "c": 6.779, "beta": 105.76}, "sites": [["Sr", "2a", 0, 0, 0], ["Sr", "4i", 0.2043, 0, 0.8066], ["Sr", "4i", 0.394, 0, 0.6033], ["Fe", "4i", 0.2032, 0, 0.2979], ["Fe", "4i", 0.3985, 0, 0.0904], ["W", "2c", 0, 0, 0.5], ["O", "2b", 0, 0.5, 0], ["O", "4f", 0.25, 0.25, 0.5], ["O", "4i", 0.0987, 0, 0.4082], ["O", "4i", 0.3039, 0, 0.1987], ["O", "8j", 0.0469, 0.2447, 0.6962], ["O", "8j", 0.1496, 0.2463, 0.1025]], "relaxed_in": "r²SCAN+U (U = 2.5 eV on Fe and 3 eV on W)", "starting_structure": "a guess, made by putting other elements into another crystal's structure, and relaxing or resizing it with learned potentials"}, "ground_state": {"method": "r²SCAN+U", "program": "dft", "energy_above_hull_meV_per_atom": 5, "band_gap_eV": 0.18, "band_gap_with_spin_orbit_eV": 0.15, "magnetic_order": "ferrimagnetic", "kind_of_order_is_decided_in_this_method": false}, "notes_on_the_results": {"notes": ["The gap with spin–orbit coupling is HSE06's, less the 0.02 eV that the coupling takes from the gap in r²SCAN+U on this structure.", "The coupling changes the ground state's gap, and its direct gaps on average, by so little that the bands are taken not to be inverted by it.", "The remaining notes are on the crystal's structure and ground state.", "The magnetic order is undecided, since the lowest states are too close to rank with confidence.", "In its magnetic order, a distortion shifts atoms by up to 0.08 Å, which is averaged out in the structure that is given."]}, "run_times": {"this_property": ["HSE06 single point with band energies, 3 runs (25 atoms, 36 k-points, spin-polarised): from 3.1 min (bands at 9 k-points) to 5.5 min (bands at 14 k-points) on 16 vCPUs (AMD EPYC), summing to 13 min.", "PBEsol+U single point, 2 runs (25 atoms, 9 k-points, spin-polarised): 21 to 23 s each on 4 vCPUs (AMD EPYC).", "PBEsol+U search for the lowest filling of the orbitals (25 atoms, 9 k-points, spin-polarised, light settings): 21 s on 4 vCPUs (AMD EPYC).", "HSE06 single point with band energies (25 atoms, 36 k-points, bands at 9 k-points, spin-polarised): 21 min on 16 vCPUs (Intel Xeon).", "Together these used 9.0 vCPU-hours."]}}